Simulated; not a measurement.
{"formula": "NiO", "space_group": "Fm-3m", "property": "a calculation that gave no result", "of": {"calculation": "a swap", "settings": {"elements": "electronegative"}}, "method": {"name": "a swap, for the crystal as relaxed in r²SCAN+U (U = 2.4 eV on Ni)", "program": "dft"}, "notes": ["The remaining notes are on the crystal's structure and ground state.", "In our tests on oxides of divalent Mn or Ni, the gap in r²SCAN with a U was mostly too narrow, by up to 1.8 eV.", "r²SCAN+U can choose the wrong magnetic order, or give one to a crystal that really has none."], "caution": "The crystal's structure or ground state is in some doubt; see the notes after the results.", "structure": {"cell": {"a": 4.183}, "sites": [["Ni", "4a", 0, 0, 0], ["O", "4b", 0.5, 0.5, 0.5]], "relaxed_in": "r²SCAN+U (U = 2.4 eV on Ni)", "starting_structure": "a measured one from the Crystallography Open Database"}, "ground_state": {"method": "r²SCAN+U", "program": "dft", "energy_above_hull_meV_per_atom": 0, "magnetic_order": "antiferromagnetic"}, "notes_on_the_results": {"notes": ["The calculation didn't finish.", "The remaining notes are on the crystal's structure and ground state.", "The lowest calculated mixture of competing phases rests on the fitted energy of Ni, with which that metal's compounds are usually off by 0.1 eV for each of its atoms, and seldom by over 0.3. Alloys and other metal-rich compounds of Ni are left out in r²SCAN+U, and one of them might lower the mixture."]}, "run_times": {"this_calculation": ["The learned potential PET-OMat, relaxations of a supercell with an antisite pair (96 atoms, 1 defect position): 60 s on 16 vCPUs (Intel Xeon).", "r²SCAN+U relaxation in a fixed cell, with its SCF unconverged (96 atoms, 8 k-points, spin-polarised): 39 min on 16 vCPUs (Intel Xeon).", "r²SCAN+U relaxation in a fixed cell, unfinished (96 atoms, 8 k-points, spin-polarised): 5.0 h on 32 vCPUs (AMD EPYC).", "r²SCAN+U single point, 2 runs (4 atoms, spin-polarised): 18 s (648 k-points) and 18 s (192 k-points) on 4 vCPUs (Intel Xeon).", "Together these used 171 vCPU-hours."]}}